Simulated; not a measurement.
{"formula": "CsBeInI4", "space_group": "P2_1/m", "property": "electric field gradients and quadrupole couplings", "method": {"name": "r²SCAN+rVV10", "program": "dft", "known_error": "In our tests on 74 crystals, 83 quadrupole couplings of various elements lay typically 10% from the measured ones, and within 25% four times in five, though small ones can be far off."}, "notes": ["The gradients are for atoms at rest. Vzz is the tensor's principal value of largest size. A coupling is the size of eQVzz/h, for the isotope's tabulated quadrupole moment Q (Stone, IAEA, INDC(NDS)-0833, 2021). A site's number counts its element's sites in the structure's order.", "Spin–orbit coupling is left out, which can move the gradients at and beside In and I. In our tests it moved some heavy elements' by next to nothing, and Bi's in Bi₂Se₃ by over half.", "The remaining notes are on the crystal's structure and ground state.", "The gap of a halide in r²SCAN+rVV10 is typically 25 to 35% too narrow, by our tests.", "With spin–orbit coupling a gap in r²SCAN+rVV10 is usually too narrow, so it needn't be nearer the real one than the gap without."], "structure": {"cell": {"a": 7.003, "b": 7.842, "c": 10.342, "beta": 105.99}, "sites": [["Cs", "2e", 0.2334, 0.25, 0.4035], ["Be", "2e", 0.1233, 0.25, 0.7892], ["In", "2e", 0.6638, 0.25, 0.9682], ["I", "2e", 0.166, 0.25, 0.0308], ["I", "2e", 0.7772, 0.25, 0.6639], ["I", "4f", 0.2804, -0.0027, 0.7336]], "relaxed_in": "r²SCAN+rVV10", "starting_structure": "a calculated one from the Alexandria database"}, "values": {"sites": {"Cs": {"Vzz_1e21_V_per_m2": 3.24, "asymmetry": 0.0, "isotope": "133Cs", "quadrupole_coupling_size_MHz": 0.268, "highest_NQR_line_MHz": 0.058}, "Be": {"Vzz_1e21_V_per_m2": 0.041, "asymmetry": 0.55, "isotope": "9Be", "quadrupole_coupling_size_MHz": 0.052, "highest_NQR_line_MHz": 0.027}, "In": {"Vzz_1e21_V_per_m2": 3.9, "asymmetry": 0.12, "isotope": "115In", "quadrupole_coupling_size_MHz": 72.8, "highest_NQR_line_MHz": 12.1}, "I1": {"Vzz_1e21_V_per_m2": 23.6, "asymmetry": 0.64, "Vzz_axis": "towards a neighbouring Be", "isotope": "127I", "quadrupole_coupling_size_MHz": 393, "highest_NQR_line_MHz": 110}, "I2": {"Vzz_1e21_V_per_m2": 26.5, "asymmetry": 0.24, "Vzz_axis": "towards a neighbouring Be", "isotope": "127I", "quadrupole_coupling_size_MHz": 441, "highest_NQR_line_MHz": 131}, "I3": {"Vzz_1e21_V_per_m2": 24.4, "asymmetry": 0.23, "Vzz_axis": "towards a neighbouring Be", "isotope": "127I", "quadrupole_coupling_size_MHz": 406, "highest_NQR_line_MHz": 120}}}, "ground_state": {"method": "r²SCAN+rVV10", "program": "dft", "energy_above_hull_meV_per_atom": 4, "magnetic_order": "none"}, "notes_on_the_results": {"notes": ["By Löwdin's projections, I1's p orbital along the axis of Vzz holds 1.58 electrons, and the two across it 1.80 each on average; I2's p orbital along the axis of Vzz holds 1.58 electrons, and the two across it 1.81 each on average; I3's p orbital along the axis of Vzz holds 1.59 electrons, and the two across it 1.80 each on average. These counts move charge from anions to cations, so they compare only between sites with like neighbours, and to about 0.03 electron. In our tests such counts followed large changes of a gradient, but not always those of about 10%."]}, "run_times": {"this_property": ["r²SCAN+rVV10 single point with electric field gradients (14 atoms, 72 k-points): 14 s on 16 vCPUs (Intel Xeon).", "r²SCAN+rVV10 single point (14 atoms, 72 k-points): 17 s on 16 vCPUs (Intel Xeon).", "Together these used 8.3 vCPU-minutes."]}}